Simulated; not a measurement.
{"material": "P2₁/c Co₂Al₉(101) on P-3m1 Sc₂C(0001)", "family": "joints between two conductors", "design": {"substrate": "Sc2C", "film": "Co2Al9", "fit": 1}, "method": "One abrupt interface between two stoichiometric slabs in vacuum, at 0 K, with the film strained to the substrate. Each crystal was relaxed beforehand in r²SCAN+rVV10 in VASP. The learned potential PET-MAD ranked its faces and endings, and with D3 chose the arrangement, and but for a ferromagnet set the film's thinning and inner displacements and each slab's far face, which DFT holds as they are. r²SCAN+rVV10 in our DFT code (PAW, 480 eV, dipole correction) relaxed up to 6 Å on each side of the interface, and the same atoms of each slab alone, for up to three pairs of endings. The values are those of the pair with the highest work of separation less what its two cuts cost in the potential.", "check_against_measurements": {"summary": "The works were compared with published values for 30 pairs. The 6 pairs of solid elements, whose values rest on estimated surface energies, were 0.27 J/m² off (root mean square), but the 24 of a metal on a carbide, nitride or boride, mostly measured as liquid drops and then raised by 28% (the median by which the solid metals' calculated surface energies exceed their liquids' measured surface tensions), were 1.3 J/m² too high on average, and their differences hardly beat predicting none (1.15 against 1.26 J/m²). The work functions of 41 faces, nearly all of elements, were 0.31 eV off, and 0.11 eV too low on average. Works between other compounds, and the distance, are unchecked. About a fifth of the library was added after this comparison: most of its magnets, ordered alloys and semimetals, every crystal of over 24 atoms, and those with Pr, Nd or a noble gas.", "properties": {"work of separation": {"bar": "missed, with an error in a change of 1.18 J/m², against a bar of 0.45 and 1.44 for predicting no change", "least_change_taken_as_resolved": "1.45 J/m²"}, "contact potential": {"bar": "missed, with an error in a change of 0.41 eV, against a bar of 0.30 and 0.82 for predicting no change", "least_change_taken_as_resolved": "0.45 eV"}}}, "known_limit": "Where a line on other endings gives only their values, their warnings weren't printed. Such an ending may have a field, charge in its bands, next to no gap or rearranged atoms, as about half of those in a test of junctions did.", "warnings": ["Nothing tests whether the two crystals would react, or whether this interface could be grown. Other faces, endings or oxygen contents can give very different values."], "caution": "Some of these results are doubtful; see the notes after them.", "substrate": {"formula": "Sc2C", "space_group": "P-3m1", "lattice_lengths_A": [3.322, 3.322, 5.645], "face": "(0001)", "cells_in_the_ending": 1, "outer_planes_before_relaxing": "Sc, C at 1.2 Å, Sc at 2.5 Å", "bare_work_function_eV": 4.23}, "film": {"formula": "Co2Al9", "space_group": "P2_1/c", "lattice_lengths_A": [6.127, 6.216, 8.448], "face": "(101)", "cells_in_the_ending": 1, "outer_planes_before_relaxing": "CoAl, Al₂ at 0.4 Å, Al₂ at 0.7 Å, Al₂ at 1.1 Å", "bare_work_function_eV": 4.13}, "fit": "2 cells of Co₂Al₉(101) on 13 of Sc₂C(0001), with [1-1-1] along [7-5-20], in 124.3 Å² and 227 atoms; the film is strained by −3.6% and −4.6% in the plane and +3.4% along its normal", "values": {"work_of_separation_J_per_m2": 2.69, "shortest_distance_across_A": 2.41, "contact_potential_eV": -0.1}, "standard_errors": {"work_of_separation_J_per_m2": 0.01, "contact_potential_eV": 0.05, "shortest_distance_across_A": 0.07}, "definitions": {"work_of_separation_J_per_m2": "The energy to part the interface into two relaxed slabs, with the film still strained.", "shortest_distance_across_A": "The shortest distance between an atom of the substrate and one of the film.", "contact_potential_eV": "The film's work function less the substrate's, on the bare faces that join.", "standard_errors": "Rough allowances for tied endings, a field in a slab or charge in r²SCAN's bands. They aren't statistical, and leave out the method's own error."}, "search": ["the learned potential PET-MAD, with D3's dispersion, relaxed 96 placings of 3 pairs of endings, and has a work of separation of 3.04 J/m² for this one", "Sc₂C ends, before relaxing and in one cell of its face, in Sc, C at 1.2 Å, Sc at 2.5 Å", "Co₂Al₉ ends, before relaxing and in one cell of its face, in CoAl, Al₂ at 0.4 Å, Al₂ at 0.7 Å, Al₂ at 1.1 Å"], "other_endings": ["in the same DFT with Co₂Al₉ ending in Al, CoAl at 0.5 Å, Al₂ at 0.8 Å, Al₂ at 1.2 Å, which ranks 0.01 J/m² behind: contact potential +0.00 eV and work of separation 2.67 J/m²", "in the same DFT with Co₂Al₉ ending in Co, Al at 0.5 Å, CoAl at 1.0 Å, Al₂ at 1.3 Å, which ranks 0.13 J/m² behind: contact potential −0.01 eV and work of separation 2.70 J/m²", "another pair of endings ties with the first, in this ranking or in the potential's alone, so its values could have come first"], "bonding": "shortest distance across 2.41 Å (Co–Sc, the film's atom first); contacts within 1.17 times their covalent radii and 0.7 Å of both atoms' shortest: Co–Sc 3.2 per nm² at 2.41–2.82 Å, Al–Sc 24.9 per nm² at 2.79–3.40 Å", "structure": {"cell_A": [[-3.322, 11.509, 0.0], [-8.306, -8.631, 0.0], [0.0, 0.0, 40.96]], "symbols": "Sc C Sc Sc C Sc Sc C Sc Sc C Sc Sc C Sc Sc C Sc Sc C Sc Sc C Sc Sc C Sc Sc C Sc Sc C Sc Sc C Sc Sc C Sc Sc C Sc Sc C Sc Sc C Sc Sc C Sc Sc C Sc Sc C Sc Sc C Sc Sc C Sc Sc C Sc Sc C Sc Sc C Sc Sc C Sc Sc C Sc Sc C Sc Sc C Sc Sc C Sc Sc C Sc Sc C Sc Sc C Sc Sc C Sc Sc C Sc Sc C Sc Sc C Sc Sc C Sc Sc C Sc Sc C Sc Al Co Al Al Al Al Al Al Al Al Co Al Co Al Al Al Al Al Al Al Al Co Al Co Al Al Al Al Al Al Al Al Co Al Co Al Al Al Al Al Al Al Al Co Al Co Al Al Al Al Al Al Al Al Co Al Co Al Al Al Al Al Al Al Al Co Al Co Al Al Al Al Al Al Al Al Co Al Co Al Al Al Al Al Al Al Al Co Al Co Al Al Al Al Al Al Al Al Co Al Co Al Al Al Al Al Al Al Al Co", "substrate_atoms": 117, "positions_from_the_learned_potential_A": [[-4.97, -4.8, 6.81], [-6.63, -5.76, 7.97], [-6.63, -3.84, 9.24], [-4.98, -4.8, 12.26], [-6.64, -5.75, 13.5], [-6.64, -3.84, 14.73], [-6.55, -5.7, 17.77], [-8.24, -6.7, 18.86], [-8.24, -4.74, 20.14], [-6.63, -1.93, 6.81], [-8.29, -2.88, 7.97], [-8.29, -0.97, 9.24], [-6.64, -1.92, 12.26], [-8.31, -2.88, 13.5], [-8.31, -0.96, 14.73], [-8.24, -2.81, 17.75], [-1.64, 4.83, 18.89], [-9.98, -1.9, 20.15], [-8.29, 0.95, 6.81], [-9.95, -0.01, 7.97], [-9.95, 1.91, 9.24], [-8.31, 0.96, 12.26], [-9.97, 0.0, 13.5], [-9.97, 1.92, 14.73], [-9.93, 0.06, 17.79], [-3.29, 7.71, 18.95], [-3.35, 9.58, 20.25], [-3.31, -1.93, 6.81], [-4.97, -2.88, 7.97], [-4.97, -0.97, 9.24], [-3.32, -1.92, 12.26], [-4.98, -2.88, 13.5], [-4.98, -0.96, 14.73], [-4.95, -2.89, 17.74], [-6.58, -3.75, 18.96], [-6.6, -1.82, 20.19], [-4.97, 0.95, 6.81], [-6.63, -0.01, 7.97], [-6.63, 1.91, 9.24], [-4.98, 0.96, 12.26], [-6.64, -0.0, 13.5], [-6.64, 1.92, 14.73], [-6.65, 0.07, 17.73], [-8.27, -0.89, 19.02], [-8.26, 1.0, 20.3], [-6.63, 3.83, 6.81], [-8.29, 2.87, 7.97], [-8.29, 4.79, 9.24], [-6.64, 3.84, 12.26], [-8.31, 2.88, 13.5], [-8.31, 4.8, 14.73], [-8.29, 2.92, 17.82], [-9.93, 1.92, 19.08], [-9.94, 3.93, 20.24], [-1.65, 0.95, 6.81], [-3.31, -0.01, 7.97], [-3.31, 1.91, 9.24], [-1.66, 0.96, 12.26], [-3.32, -0.0, 13.5], [-3.32, 1.92, 14.73], [-3.25, 0.03, 17.65], [-4.97, -0.91, 18.8], [-4.87, 0.99, 20.07], [-3.31, 3.83, 6.81], [-4.97, 2.87, 7.97], [-4.97, 4.79, 9.24], [-3.32, 3.84, 12.26], [-4.98, 2.88, 13.5], [-4.98, 4.8, 14.73], [-4.93, 2.92, 17.74], [-6.62, 1.96, 18.97], [-6.57, 3.85, 20.24], [-4.97, 6.71, 6.81], [-6.63, 5.75, 7.97], [-6.63, 7.67, 9.24], [-4.98, 6.71, 12.26], [-6.64, 5.75, 13.5], [-6.64, 7.67, 14.73], [-6.61, 5.75, 17.8], [-8.26, 4.84, 19.02], [-4.94, -4.78, 20.37], [-9.95, 3.83, 6.81], [-11.61, 2.87, 7.97], [-8.29, -6.72, 9.24], [-9.97, 3.84, 12.26], [0.0, 0.0, 13.5], [-8.31, -6.71, 14.73], [-11.52, 2.88, 17.74], [-1.58, -0.95, 18.87], [-1.58, 0.93, 20.13], [-8.29, -4.8, 6.81], [-1.65, 2.87, 7.97], [-1.65, 4.79, 9.24], [-8.31, -4.8, 12.26], [-1.66, 2.88, 13.5], [-1.66, 4.8, 14.73], [-1.6, 2.91, 17.71], [-3.23, 1.93, 18.91], [-3.25, 3.79, 20.24], [-9.95, -1.93, 6.81], [-3.31, 5.75, 7.97], [-3.31, 7.67, 9.24], [-9.97, -1.92, 12.26], [-3.32, 5.75, 13.5], [-3.32, 7.67, 14.73], [-3.3, 5.77, 17.74], [-4.91, 4.8, 19.0], [-4.92, 6.73, 20.2], [-3.31, 9.58, 6.81], [-4.97, 8.62, 7.97], [-1.65, -0.97, 9.24], [-3.32, 9.59, 12.26], [-4.98, 8.63, 13.5], [-1.66, -0.96, 14.73], [-4.94, 8.62, 17.71], [-6.59, 7.65, 18.95], [-3.31, -1.88, 20.05], [-1.55, 2.81, 34.15], [-0.69, 0.81, 33.31], [-6.69, 5.49, 33.25], [-1.74, -1.27, 33.03], [-3.73, 3.62, 32.87], [-4.13, 6.17, 32.56], [-2.94, 1.0, 32.6], [-1.5, 4.99, 32.33], [-10.27, 3.47, 32.29], [-8.34, -5.85, 32.0], [-4.0, 8.48, 31.89], [-10.29, -1.09, 31.77], [-4.27, 2.19, 31.02], [-0.92, 0.53, 30.89], [-2.15, 3.01, 30.48], [-6.81, 5.48, 30.45], [-6.15, -6.17, 30.22], [-4.3, 4.48, 30.15], [-4.1, 7.13, 29.91], [-7.68, -4.07, 29.89], [-1.86, 5.67, 29.57], [-8.44, -6.25, 29.48], [-10.71, 3.31, 29.0], [-5.53, 5.68, 28.47], [-3.84, 2.43, 28.43], [-6.31, 3.52, 28.13], [-1.51, 0.99, 28.1], [-1.4, 3.6, 27.82], [-7.82, 5.63, 27.74], [-7.11, -6.12, 27.46], [-3.56, 5.03, 27.42], [-4.75, 7.48, 27.08], [-9.73, -2.76, 27.02], [-7.73, -3.7, 26.56], [-1.64, -0.36, 26.04], [-5.8, 5.27, 25.99], [-11.12, 3.32, 25.73], [-4.22, 3.0, 25.62], [-2.67, 7.09, 25.37], [-1.66, 1.8, 25.05], [-1.53, 4.52, 25.09], [-4.2, 9.21, 25.02], [-7.51, -5.48, 24.67], [-4.96, 7.07, 24.54], [-4.05, 5.11, 24.08], [-2.89, 3.29, 23.67], [-1.26, -0.4, 23.18], [-3.18, 1.42, 22.47], [-6.21, 5.75, 22.77], [-10.68, 3.85, 23.14], [-5.27, 3.0, 22.85], [-3.45, 7.55, 22.69], [-0.91, 2.77, 22.55], [-2.04, 5.18, 22.44], [-6.93, -5.59, 22.25], [-5.7, -1.5, 34.15], [-4.84, -3.51, 33.31], [-10.84, 1.17, 33.25], [-5.89, -5.59, 33.03], [-7.89, -0.69, 32.87], [-8.28, 1.85, 32.56], [-7.09, -3.32, 32.6], [-5.65, 0.68, 32.33], [-6.11, 7.78, 32.29], [-4.19, -1.53, 32.0], [-8.15, 4.16, 31.89], [-6.14, 3.23, 31.77], [-8.43, -2.12, 31.02], [-5.07, -3.79, 30.89], [-6.3, -1.3, 30.48], [-10.97, 1.17, 30.45], [-2.0, -1.85, 30.22], [-8.45, 0.16, 30.15], [-8.26, 2.81, 29.91], [-3.53, 0.25, 29.89], [-6.01, 1.35, 29.57], [-4.29, -1.93, 29.48], [-6.55, 7.63, 29.0], [-9.68, 1.37, 28.47], [-7.99, -1.89, 28.43], [-10.46, -0.8, 28.13], [-5.67, -3.33, 28.1], [-5.55, -0.71, 27.82], [-3.66, 9.94, 27.74], [-2.98, -1.79, 27.44], [-7.72, 0.69, 27.45], [-8.88, 3.11, 27.12], [-5.58, 1.58, 27.07], [-3.6, 0.62, 26.55], [-5.73, -4.68, 26.09], [-9.84, 0.91, 25.91], [-6.93, 7.75, 25.57], [-8.36, -1.29, 25.57], [-6.84, 2.77, 25.39], [-5.79, -2.46, 25.24], [-5.98, 0.18, 25.28], [-8.41, 4.83, 25.19], [-3.47, -1.1, 24.57], [-9.11, 2.71, 24.59], [-7.73, 1.21, 23.41], [-6.99, -1.16, 23.63], [-5.21, -4.69, 23.54], [-7.63, -3.35, 22.82], [-10.4, 1.31, 23.08], [-5.94, 8.43, 22.77], [-9.13, -1.1, 22.88], [-8.17, 3.95, 22.66], [-5.12, -2.31, 22.6], [-5.44, 0.21, 22.65], [-3.33, -0.84, 22.21]], "relaxed_positions_A": [[-4.97, -4.8, 6.81], [-6.63, -5.76, 7.97], [-6.63, -3.84, 9.24], [-4.98, -4.8, 12.26], [-6.64, -5.75, 13.5], [-6.64, -3.84, 14.73], [-6.6, -5.68, 17.76], [-8.29, -6.68, 18.9], [-8.27, -4.73, 20.15], [-6.63, -1.93, 6.81], [-8.29, -2.88, 7.97], [-8.29, -0.97, 9.24], [-6.64, -1.92, 12.26], [-8.31, -2.88, 13.5], [-8.31, -0.96, 14.73], [-8.3, -2.8, 17.76], [-1.67, 4.84, 18.93], [-10.03, -1.87, 20.17], [-8.29, 0.95, 6.81], [-9.95, -0.01, 7.97], [-9.95, 1.91, 9.24], [-8.31, 0.96, 12.26], [-9.97, 0.0, 13.5], [-9.97, 1.92, 14.73], [-9.96, 0.08, 17.8], [-3.33, 7.73, 18.95], [-3.38, 9.6, 20.25], [-3.31, -1.93, 6.81], [-4.97, -2.88, 7.97], [-4.97, -0.97, 9.24], [-3.32, -1.92, 12.26], [-4.98, -2.88, 13.5], [-4.98, -0.96, 14.73], [-4.99, -2.86, 17.75], [-6.64, -3.74, 18.96], [-6.64, -1.82, 20.22], [-4.97, 0.95, 6.81], [-6.63, -0.01, 7.97], [-6.63, 1.91, 9.24], [-4.98, 0.96, 12.26], [-6.64, 0.0, 13.5], [-6.64, 1.92, 14.73], [-6.68, 0.07, 17.76], [-8.31, -0.88, 19.07], [-8.3, 1.04, 20.3], [-6.63, 3.83, 6.81], [-8.29, 2.87, 7.97], [-8.29, 4.79, 9.24], [-6.64, 3.84, 12.26], [-8.31, 2.88, 13.5], [-8.31, 4.8, 14.73], [-8.31, 2.93, 17.81], [-9.96, 1.95, 19.07], [-9.96, 3.95, 20.24], [-1.65, 0.95, 6.81], [-3.31, -0.01, 7.97], [-3.31, 1.91, 9.24], [-1.66, 0.96, 12.26], [-3.32, 0.0, 13.5], [-3.32, 1.92, 14.73], [-3.3, 0.05, 17.67], [-4.99, -0.88, 18.88], [-4.91, 1.01, 20.11], [-3.31, 3.83, 6.81], [-4.97, 2.87, 7.97], [-4.97, 4.79, 9.24], [-3.32, 3.84, 12.26], [-4.98, 2.88, 13.5], [-4.98, 4.8, 14.73], [-4.97, 2.93, 17.74], [-6.65, 1.97, 19.01], [-6.61, 3.9, 20.21], [-4.97, 6.71, 6.81], [-6.63, 5.75, 7.97], [-6.63, 7.67, 9.24], [-4.98, 6.71, 12.26], [-6.64, 5.75, 13.5], [-6.64, 7.67, 14.73], [-6.65, 5.79, 17.78], [-8.29, 4.85, 19.0], [-4.99, -4.76, 20.37], [-9.95, 3.83, 6.81], [-11.61, 2.87, 7.97], [-8.29, -6.72, 9.24], [-9.97, 3.84, 12.26], [0.0, 0.0, 13.5], [-8.31, -6.71, 14.73], [-11.57, 2.9, 17.75], [-1.63, -0.92, 18.92], [-1.63, 0.95, 20.13], [-8.29, -4.8, 6.81], [-1.65, 2.87, 7.97], [-1.65, 4.79, 9.24], [-8.31, -4.8, 12.26], [-1.66, 2.88, 13.5], [-1.66, 4.8, 14.73], [-1.64, 2.93, 17.72], [-3.28, 1.95, 18.95], [-3.31, 3.83, 20.23], [-9.95, -1.93, 6.81], [-3.31, 5.75, 7.97], [-3.31, 7.67, 9.24], [-9.97, -1.92, 12.26], [-3.32, 5.75, 13.5], [-3.32, 7.67, 14.73], [-3.33, 5.79, 17.73], [-4.95, 4.83, 18.99], [-4.98, 6.76, 20.18], [-3.31, 9.58, 6.81], [-4.97, 8.62, 7.97], [-1.65, -0.97, 9.24], [-3.32, 9.59, 12.26], [-4.98, 8.63, 13.5], [-1.66, -0.96, 14.73], [-4.98, 8.65, 17.72], [-6.62, 7.7, 18.96], [-3.34, -1.86, 20.08], [-1.52, 2.77, 34.25], [-0.66, 0.77, 33.41], [-6.66, 5.45, 33.35], [-1.71, -1.32, 33.13], [-3.7, 3.58, 32.97], [-4.1, 6.13, 32.66], [-2.91, 0.96, 32.7], [-1.47, 4.95, 32.43], [-10.24, 3.43, 32.39], [-8.31, -5.89, 32.11], [-3.97, 8.43, 31.99], [-10.26, -1.13, 31.87], [-4.25, 2.15, 31.12], [-0.89, 0.48, 31.0], [-2.12, 2.97, 30.58], [-6.79, 5.44, 30.56], [-6.12, -6.21, 30.32], [-4.27, 4.44, 30.25], [-4.07, 7.09, 30.01], [-7.65, -4.11, 30.0], [-1.83, 5.63, 29.68], [-8.42, -6.29, 29.58], [-10.68, 3.27, 29.1], [-5.5, 5.64, 28.58], [-3.81, 2.39, 28.54], [-6.28, 3.48, 28.23], [-1.48, 0.95, 28.2], [-1.37, 3.56, 27.92], [-7.79, 5.58, 27.84], [-7.1, -6.15, 27.53], [-3.54, 4.99, 27.47], [-4.73, 7.44, 27.15], [-9.71, -2.79, 27.11], [-7.71, -3.73, 26.64], [-1.62, -0.38, 26.15], [-5.78, 5.24, 26.07], [-11.1, 3.28, 25.79], [-4.19, 2.96, 25.65], [-2.67, 7.04, 25.41], [-1.64, 1.74, 25.05], [-1.51, 4.52, 25.12], [-4.18, 9.2, 25.06], [-7.47, -5.47, 24.72], [-4.97, 7.04, 24.61], [-4.09, 5.07, 24.12], [-2.85, 3.27, 23.69], [-1.22, -0.49, 23.13], [-3.18, 1.35, 22.6], [-6.18, 5.7, 22.71], [-10.67, 3.87, 23.22], [-5.26, 2.99, 22.81], [-3.49, 7.51, 22.7], [-0.87, 2.76, 22.61], [-2.06, 5.16, 22.46], [-6.91, -5.59, 22.24], [-5.67, -1.55, 34.25], [-4.82, -3.55, 33.41], [-10.81, 1.13, 33.35], [-5.86, -5.63, 33.13], [-7.86, -0.74, 32.97], [-8.25, 1.81, 32.66], [-7.06, -3.36, 32.7], [-5.62, 0.64, 32.43], [-6.08, 7.74, 32.39], [-4.16, -1.57, 32.11], [-8.12, 4.12, 31.99], [-6.11, 3.19, 31.87], [-8.4, -2.16, 31.12], [-5.04, -3.83, 31.0], [-6.27, -1.34, 30.58], [-10.94, 1.13, 30.56], [-1.97, -1.89, 30.32], [-8.42, 0.12, 30.25], [-8.23, 2.77, 30.01], [-3.5, 0.21, 30.0], [-5.99, 1.31, 29.68], [-4.26, -1.97, 29.58], [-6.53, 7.59, 29.1], [-9.66, 1.32, 28.58], [-7.96, -1.93, 28.54], [-10.43, -0.84, 28.23], [-5.64, -3.37, 28.2], [-5.52, -0.75, 27.92], [-3.64, 9.9, 27.84], [-2.96, -1.82, 27.51], [-7.7, 0.65, 27.51], [-8.86, 3.06, 27.19], [-5.56, 1.54, 27.15], [-3.58, 0.6, 26.63], [-5.71, -4.71, 26.19], [-9.83, 0.86, 25.98], [-6.91, 7.73, 25.66], [-8.34, -1.32, 25.64], [-6.81, 2.72, 25.43], [-5.8, -2.53, 25.24], [-5.97, 0.11, 25.35], [-8.38, 4.79, 25.26], [-3.43, -1.13, 24.63], [-9.1, 2.68, 24.65], [-7.76, 1.12, 23.52], [-7.01, -1.21, 23.67], [-5.15, -4.77, 23.6], [-7.63, -3.39, 22.87], [-10.38, 1.3, 23.04], [-5.96, 8.4, 22.84], [-9.17, -1.17, 22.97], [-8.17, 3.93, 22.68], [-5.15, -2.38, 22.61], [-5.46, 0.17, 22.71], [-3.35, -0.86, 22.27]], "largest_force_eV_per_A": 0.055}, "notes_on_the_results": {"warnings": ["The interface has rearranged, moving an atom of Sc in Sc₂C by 2.0 Å and an atom of Al in Co₂Al₉ by 1.2 Å. The work includes that, and another search could end elsewhere."]}, "run_times": ["structure search with the learned potential PET-MAD and D3 (227 atoms): 977 s on 16 vCPUs (AMD EPYC).", "r²SCAN+rVV10 relaxation of a slab in our DFT code, 6 runs (110 to 227 atoms): 125 to 1,313 s each on 16 vCPUs (AMD EPYC, Intel Xeon).", "r²SCAN+rVV10 single point of a slab in our DFT code, 3 runs (227 atoms): 291 to 1,797 s each on 60 vCPUs (AMD EPYC, Intel Xeon).", "r²SCAN+rVV10 relaxation of a slab in our DFT code (117 atoms): 979 s on 16 vCPUs (Intel Xeon).", "r²SCAN+rVV10 single point of a slab in our DFT code (117 atoms): 517 s on 16 vCPUs (AMD EPYC).", "r²SCAN+rVV10 single point of a slab in our DFT code, 3 runs (110 atoms): 180 to 329 s each on 16 vCPUs (Intel Xeon)."]}